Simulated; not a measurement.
{"formula": "Y6Sb2PTe3", "space_group": "C2/m", "property": "relaxed structure and formation energy", "method": {"name": "r²SCAN+rVV10", "program": "dft"}, "notes": ["A learned potential took the relaxation's first steps, and DFT finished it. No distortion of lower symmetry was looked for, except any that an order of spins or orbitals brings, so the crystal may be unstable against one.", "The values with spin–orbit coupling rest on a further run, with no atom moved. All the others leave it out.", "The hull is built from a list of measured and predicted phases of these elements, in the same method. Most of those were relaxed by a learned potential and then loosely by DFT, which in a few left the potential's cell as it was.", "In our tests the cohesive energies of 22 transition metals missed by 0.4 eV per atom on average, and a compound carries its elements' errors in proportion.", "The states at the Fermi level are averaged over about 0.1 eV.", "A label such as Y1 counts that element's sites, in the structure's order.", "Our list of phases has no other structure of this formula, so none was compared."], "values": {"formation_energy_eV_per_atom": -1.617, "energy_above_hull_meV_per_atom": 14, "cohesive_energy_eV_per_atom": 5.18, "band_gap_eV": 0.0, "states_at_fermi_level_per_eV_per_atom": 0.32, "unenhanced_sommerfeld_coefficient_mJ_per_K2_per_mol_of_atoms": 0.76, "density_g_per_cm3": 5.84, "volume_Å3_per_atom": 28.2, "magnetic_order": "none", "formation_energy_with_spin_orbit_eV_per_atom": -1.613, "band_gap_with_spin_orbit_eV": 0.0, "states_at_fermi_level_with_spin_orbit_per_eV_per_atom": 0.32, "dimensions_of_bonding": 3, "is_polar": false, "nearest_neighbours_Å": {"Y–P": 2.75, "Y–Sb": 3.0, "Y–Te": 3.06}, "neighbours": {"Y1": "1 P at 2.75 Å, 2 Sb at 3.02 Å and 3 Te (2 at 3.09 and 1 at 3.28 Å) [YPTe₃, with angles of 82, 87, 97 and 178°]", "Y2": "3 Sb (2 at 3.00 and 1 at 3.05 Å) and 3 Te (1 at 3.06 and 2 at 3.09 Å)", "Y3": "2 P at 2.84 Å, 1 Sb at 3.05 Å and 3 Te (1 at 3.15 and 2 at 3.26 Å)", "Sb": "6 Y (2 at 3.00, 2 at 3.02 and 2 at 3.05 Å) [octahedron, angles 81 to 96°]", "P": "6 Y (2 at 2.75 and 4 at 2.84 Å) [PY₆ octahedron, angles 83 to 97°]", "Te1": "6 Y (2 at 3.06 and 4 at 3.26 Å) [TeY₆ octahedron, angles 82 to 98°]", "Te2": "6 Y (4 at 3.09, 1 at 3.15 and 1 at 3.28 Å) [TeY₆ octahedron, angles 79 to 98°]"}, "shortest_distances_of_other_pairs_Å": {"Y–Y": 3.74}, "lowest_mixture_of_other_formulas": [{"formula": "Y2SbTe", "space_group": "R-3m", "share_of_atoms": 0.667, "formation_energy_eV_per_atom": -1.527, "structure_is_by_analogy": true}, {"formula": "Y2PTe", "space_group": "P6_3/mmc", "share_of_atoms": 0.333, "formation_energy_eV_per_atom": -1.838, "structure_is_by_analogy": true}], "energy_above_that_mixture_meV_per_atom": 14}, "structure": {"cell": {"a": 18.859, "b": 4.263, "c": 8.669, "beta": 103.81}, "sites": [["Y", "4i", 0.1501, 0, 0.0795], ["Y", "4i", 0.1668, 0, 0.5763], ["Y", "4i", 0.4995, 0, 0.784], ["Sb", "4i", 0.3335, 0, 0.6681], ["P", "2a", 0, 0, 0], ["Te", "2c", 0, 0, 0.5], ["Te", "4i", 0.3294, 0, 0.1641]], "relaxed_in": "r²SCAN+rVV10", "before_relaxation": {"source": "a calculated one from the Alexandria database", "space_group": "C2/m", "cell": {"a": 18.98, "b": 4.284, "c": 8.713, "beta": 103.83}, "sites": [["Y", "4i", 0.1495, 0, 0.0791], ["Y", "4i", 0.1663, 0, 0.5765], ["Y", "4i", 0.4994, 0, 0.7843], ["Sb", "4i", 0.3332, 0, 0.6681], ["P", "2a", 0, 0, 0], ["Te", "2c", 0, 0, 0.5], ["Te", "4i", 0.3293, 0, 0.1635]]}}, "notes_on_the_results": {"notes": ["Through its 1 P and 3 Te, Y1 shares edges with 5 Y, and corners with 10 Y (Y–P/Te–Y 87 to 180°). Through its 3 Te, Y2 shares edges with 3 Y, and corners with 9 Y (Y–Te–Y 87 to 180°). Through its 2 P and 3 Te, Y3 shares edges with 8 Y, and corners with 9 Y (Y–P/Te–Y 89 to 180°). That count leaves out Sb.", "The formation energy is relative to hcp Y (ferromagnetic in r²SCAN+rVV10, unlike the real metal; the moments lower that metal by about 40 meV per Y atom), rhombohedral Sb, black P (measured enthalpies usually start from red P or else from white P, which lies higher) and trigonal Te.", "No lower state came from starting with parallel spins."], "on_the_method": {"known_error": "On compounds with a large volume per atom in our tests, it missed measured formation enthalpies by 0.06 eV per atom and volumes by 1.7% on average. Its competing phases and elements may have used any of our builds. Put on one zero, their energies agreed within 0.13 meV per atom in nine of ten, but about one magnetic run in fifty ended in another state."}}, "run_times": {"relaxation_and_ground_state": ["The learned potential PET-MAD, first guess at the structure, which DFT may not use (12 atoms): 12 s on 4 vCPUs (Intel Xeon).", "r²SCAN+rVV10 single point (12 atoms, 36 k-points, spin-polarised): 25 s on 4 vCPUs (AMD EPYC).", "r²SCAN+rVV10 single point, 4 runs (12 atoms): from 8 s (96 k-points, light settings) to 15 s (288 k-points) on 16 vCPUs (AMD EPYC), summing to 47 s.", "r²SCAN+rVV10 relaxation (12 atoms, 135 k-points, 5 steps): 19 s on 16 vCPUs (AMD EPYC).", "r²SCAN+rVV10 single point with band energies (12 atoms, 135 k-points, bands at 204 k-points): 18 s on 16 vCPUs (AMD EPYC).", "r²SCAN+rVV10 single point with density of states (12 atoms, 80 k-points, 640-point k-mesh for the density of states): 23 s on 16 vCPUs (AMD EPYC).", "r²SCAN+rVV10+SOC single point with density of states (12 atoms, 80 k-points, 640-point k-mesh for the density of states): 59 s on 16 vCPUs (AMD EPYC).", "Together these used 47 vCPU-minutes."]}}